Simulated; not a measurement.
{"formula": "SnO2", "space_group": "P4_2/mnm", "property": "a dopant's or impurity's charge states, levels and formation energy", "of": {"defect": "C on O's site"}, "series": ["Guests on O's site in SnO2 (P4_2/mnm)", "C on O's site in different crystals"], "results": {"r²SCAN": {"method": {"name": "r²SCAN supercell at one k-point, searched from several starting structures in PBEsol, with more supplied afterwards, corrected for its size, and set against HSE06's band edges, with the energies of the states that are stable or nearly so from a larger supercell of 144 atoms", "program": "VASP 6.6.1 for the supercells and the alignment of the band edges, and our DFT code for the host's permittivities, gap in HSE06 and competing phases, with our own scripts for the search, the relaxations and the size correction", "known_error": "As it's run here, against 16 measured levels of s and p elements on a site (12 in Si or Ge), this method was 0.09 eV off on average, or 7% of the gap (34% at worst), where guessing mid-gap is 31% off. That passed our mark. It gave no value for 2 more. The tests of the method as it's run here weren't blind: the calculation, and our rules for which values count, were refined after results on those cases had been seen, though nothing was fitted to them. Formation energies were checked only for 8 interstitial 3d metals in Si, and were 0.43 eV (16%) from measured ones on average, and mostly too low.", "formation_energies": "They are VASP's, all lowered by 0.36 eV, which is our DFT code's difference from it on single points at a charge of +4, each with its own elements. That is because VASP's PAW files here are lighter. At a charge of +6 the shifted energy still lies about 0.23 eV above our DFT code's. The codes' difference can change with the guest's valence and bonds, so at another charge most of that shift may not apply."}, "values": {"host_band_gap_in_HSE06_eV": 2.85, "stable_charges": null, "transition_levels": [{"charges": "+6/+4", "above_valence_band_eV": 1.0, "below_conduction_band_eV": 1.85}, {"charges": "+4/+3", "above_valence_band_eV": null, "below_conduction_band_eV": null}], "formation_energy_with_fermi_level_at_valence_band_top_eV": {"+6": -6.14, "+5": -4.72, "+4": -4.14, "+3": null}, "formation_energy_with_fermi_level_in_mid_gap_eV": 1.56, "growth_for_these_energies": {"favours_the_defect": "most", "chemical_potentials_from_elements_at_0_K_eV": {"C": 0.0, "O": -2.81}, "in_equilibrium_with": ["elemental C", "elemental Sn"]}, "unpaired_electrons": {"+6": 0, "+4": 0, "+3": 1}, "capture_of_a_carrier": {"charge_before": 6, "captures": "electron", "zero_phonon_line_eV": 1.43, "relaxation_energy_eV": 0.29, "mean_phonon_energy_meV": 35, "huang_rhys_factor": 8.5, "classical_barrier_to_nonradiative_capture_eV": 1.1, "emission_peak_if_radiative_eV": 1.14, "emission_width_at_300_K_eV": 0.31}}, "bader_charges": {"method": "Bader's partition of r²SCAN's density in our DFT code, on VASP's structures and spins, in units of e. They are usually much smaller than formal charges.", "by_the_cell's_charge": {"+6": {"guest": 2.31, "atom_that_it_replaces": -1.31, "nearest_neighbours": [{"element": "O", "count": 3, "mean_charge": -1.25, "in_the_perfect_crystal": -1.31}]}, "+4": {"guest": 2.3, "atom_that_it_replaces": -1.31, "nearest_neighbours": [{"element": "O", "count": 3, "mean_charge": -1.26, "in_the_perfect_crystal": -1.31}]}, "−1": {"guest": -1.24, "atom_that_it_replaces": -1.31, "nearest_neighbours": [{"element": "Sn", "count": 3, "mean_charge": 2.43, "in_the_perfect_crystal": 2.63}]}}}, "second_code": {"method": "Our DFT code repeated the stable states in r²SCAN as single points on VASP's structures and spins, with its own PAW files and its own energies of the elements. It then searched each for a lower electronic state, with the spin free and the atoms held. The structures, the band edges, any change in a larger supercell and any hydrogen-like estimate are taken from the first calculation, so those aren't checked. For a localised carrier only the closed shell at its structure was repeated, since its energy is taken from that.", "levels_above_valence_band": {"(+6/+4)": {"VASP_eV": 1.0, "dft_eV": 1.11, "difference_as_percent_of_the_gap": 4.0}}, "formation_energy_from_the_elements_in_mid_gap": {"VASP_eV": 4.73, "dft_eV": 4.37, "difference_as_percent": -7.7}, "search_by_charge": {"+6": "It found no state more than 0.05 eV lower.", "+4": "It found no state more than 0.05 eV lower.", "−1": "It found no state more than 0.05 eV lower."}}}, "HSE06": {"method": {"name": "HSE06 supercell at one k-point, with the atoms relaxed from where r²SCAN left them after a search in PBEsol, and from the structures that were supplied afterwards, and corrected for its size, with r²SCAN's changes of energy in a larger supercell of 144 atoms", "program": "Our DFT code, after the semilocal runs in VASP 6.6.1, with our own scripts for the search, the relaxations and the size correction", "known_error": "As it's run here, against 18 measured levels of s and p elements on a site (13 in Si or Ge), this method was 0.08 eV off on average, or 9% of the gap (36% at worst), and mostly too high, where guessing mid-gap is 32% off. That passed our mark. The tests of the method as it's run here weren't blind: the calculation, and our rules for which values count, were refined after results on those cases had been seen, though nothing was fitted to them."}, "values": {"host_band_gap_eV": 2.86, "stable_charges": null, "transition_levels": [{"charges": "+6/+4", "above_valence_band_eV": 1.15, "below_conduction_band_eV": 1.71}, {"charges": "+4/+3", "above_valence_band_eV": 2.05, "below_conduction_band_eV": 0.81}, {"charges": "+3/+2", "above_valence_band_eV": 2.2, "below_conduction_band_eV": 0.67}, {"charges": "+2/-1", "above_valence_band_eV": null, "below_conduction_band_eV": null}]}}, "DD-RSH-CAM": {"method": {"name": "DD-RSH-CAM supercell at one k-point, with the atoms relaxed from where r²SCAN left them after a search in PBEsol, and from the structures that were supplied afterwards, and corrected for its size, with r²SCAN's changes of energy in a larger supercell of 144 atoms", "program": "Our DFT code, after the semilocal runs in VASP 6.6.1, with our own scripts for the search, the relaxations and the size correction", "known_error": "As it's run here, against 16 measured levels of s and p elements on a site (13 in Si or Ge), this method was 0.10 eV off on average, or 10% of the gap (42% at worst), and mostly too high, where guessing mid-gap is 31% off. That passed our mark. It gave no value for 2 more. The tests of the method as it's run here weren't blind: the calculation, and our rules for which values count, were refined after results on those cases had been seen, though nothing was fitted to them."}, "values": {"host_band_gap_eV": 4.14, "stable_charges": null, "transition_levels": [{"charges": "+6/+4", "above_valence_band_eV": 2.31, "below_conduction_band_eV": 1.83}, {"charges": "+4/+3", "above_valence_band_eV": 3.0, "below_conduction_band_eV": 1.14}, {"charges": "+3/+2", "above_valence_band_eV": 3.31, "below_conduction_band_eV": 0.83}, {"charges": "+2/-1", "above_valence_band_eV": null, "below_conduction_band_eV": null}]}}}, "formation_energy_from_the_elements_in_mid_gap": {"about": "The guest comes from its element at 0 K, and any atom that it replaces returns to its own, so no compound limits their chemical potentials. The Fermi level is in the middle of HSE06's gap, and each method has its own lowest charge there. The elements have r²SCAN's structures and magnetic orders in each method, but for weak moments and moves worth under 0.05 eV, and any change that r²SCAN found in a larger supercell is added in each. Unless it's noted otherwise, the r²SCAN and rev-vdW-DF2 values are VASP's, shifted by our DFT code's difference from it on single points in r²SCAN. The HSE06 value comes from the same code and supercells as its levels, with no dispersion forces. The rev-vdW-DF2 value comes from single points in VASP on r²SCAN's structures and spins, at each charge within 0.5 eV of the lowest in r²SCAN. HSE06's and rev-vdW-DF2's formation energies haven't been checked against measurements. The shift of VASP's values is 0.36 eV downwards.", "r²SCAN": {"program": "VASP, shifted towards our DFT code", "charge": 4, "energy_eV": 4.37}, "HSE06": {"no_value": "It isn't settled in this method."}, "rev-vdW-DF2": {"program": "VASP, shifted towards our DFT code", "charge": 4, "energy_eV": 3.66}, "agreement": {"on_the_sign": "they agree", "spread_eV": 0.71, "spread_as_percent_of_the_mean_size": 18}}, "explaining_quantities": {"about": "These are for the first supercell, and the charges that came out stable, except those whose energy is only an estimate. Each functional relaxes from the last one's structure, and stops once it's predicted to gain under 8 meV more (16 in r²SCAN, after its first step), so distances may be a few hundredths of an Å off its own minimum, or still the last one's. One k-point can split bonds that should be equal, by as much as 6% for a soft centre in a narrow gap, and so a splitting of that size doesn't show a real distortion. A guest's move off its site may be false too. Orbitals are Kohn–Sham ones at the supercell's one k-point, which misses the band edges, and count from that functional's own valence-band top with no correction for the cell's charge, so they aren't transition levels. The nearest atoms needn't all be bonded.", "host_band_edges_on_r²SCAN's_structure_with_the_mean_potentials_aligned": {"r²SCAN": {"valence_band_top_eV": 0.0, "conduction_band_bottom_eV": 1.8}, "HSE06": {"valence_band_top_eV": -0.92, "conduction_band_bottom_eV": 1.93}}, "host_static_permittivity_in_r²SCAN_principal_values": [9.6, 12.0, 12.0], "r²SCAN": {"moments_and_shares": "within VASP's atomic spheres", "nearest_atoms_of_the_replaced_atom_Å": {"Sn": [2.06, 2.07, 2.07]}, "by_charge": {"+6": {"is_settled": false, "nearest_atoms_Å": {"O": [1.27, 1.3, 1.34]}, "guest_off_its_site_Å": 1.96, "largest_move_of_a_host_atom_Å": 2.46, "the_cell's_moment_μB": 0, "highest_filled_orbital": {"eV": -0.17, "percent_on_the_guest": 0}, "lowest_empty_orbital": {"eV": 2.12, "percent_on_the_guest": 0}}, "+4": {"is_settled": false, "nearest_atoms_Å": {"O": [1.3, 1.3, 1.31]}, "guest_off_its_site_Å": 2.98, "largest_move_of_a_host_atom_Å": 1.46, "the_cell's_moment_μB": 0, "highest_filled_orbital": {"eV": -0.2, "percent_on_the_guest": 0}, "lowest_empty_orbital": {"eV": 2.41, "percent_on_the_guest": 1}}, "+3": {"is_settled": false, "nearest_atoms_Å": {"O": [1.29, 1.3, 1.31]}, "guest_off_its_site_Å": 3.02, "largest_move_of_a_host_atom_Å": 1.44, "percent_of_the_trapped_carrier_on_the_guest": 1}, "-1": {"is_settled": false, "no_atom_moved_in_this_functional": true, "nearest_atoms_Å": {"Sn": [2.06, 2.08, 2.08]}, "guest_off_its_site_Å": 0.04, "largest_move_of_a_host_atom_Å": 0.13, "the_cell's_moment_μB": 1, "moment_on_the_guest_μB": 0.45, "highest_filled_orbital": {"eV": 1.03, "percent_on_the_guest": 63}, "lowest_empty_orbital": {"eV": 2.89, "percent_on_the_guest": 2}}}}, "HSE06": {"moments_and_shares": "Hirshfeld's and Voronoi's, in our DFT code", "nearest_atoms_of_the_replaced_atom_Å": {"Sn": [2.06, 2.06, 2.06]}, "by_charge": {"+6": {"is_settled": false, "nearest_atoms_Å": {"O": [1.26, 1.29, 1.33]}, "guest_off_its_site_Å": 1.95, "largest_move_of_a_host_atom_Å": 2.46, "the_cell's_moment_μB": 0, "highest_filled_orbital": {"eV": -0.17, "percent_on_the_guest": 0}, "lowest_empty_orbital": {"eV": 3.31, "percent_on_the_guest": 1}}, "+4": {"is_settled": false, "nearest_atoms_Å": {"O": [1.28, 1.28, 1.3]}, "guest_off_its_site_Å": 2.99, "largest_move_of_a_host_atom_Å": 1.43, "the_cell's_moment_μB": 0, "highest_filled_orbital": {"eV": 0.25, "percent_on_the_guest": 1}, "lowest_empty_orbital": {"eV": 3.6, "percent_on_the_guest": 1}}, "+3": {"is_settled": false, "nearest_atoms_Å": {"O": [1.27, 1.29, 1.3]}, "guest_off_its_site_Å": 3.03, "largest_move_of_a_host_atom_Å": 1.43, "the_cell's_moment_μB": 1, "moment_on_the_guest_μB": 0.01, "highest_filled_orbital": {"eV": 2.57, "percent_on_the_guest": 1}, "lowest_empty_orbital": {"eV": 3.71, "percent_on_the_guest": 0}}, "+2": {"is_settled": false, "nearest_atoms_Å": {"O": [1.26, 1.3], "Sn": [2.09]}, "guest_off_its_site_Å": 2.98, "the_cell's_moment_μB": 0, "highest_filled_orbital": {"eV": 0.73, "percent_on_the_guest": 21}, "lowest_empty_orbital": {"eV": 3.88, "percent_on_the_guest": 1}}, "-1": {"is_settled": false, "nearest_atoms_Å": {"Sn": [2.06, 2.08, 2.08]}, "guest_off_its_site_Å": 0.04, "largest_move_of_a_host_atom_Å": 0.12, "the_cell's_moment_μB": 1, "moment_on_the_guest_μB": 0.7, "highest_filled_orbital": {"eV": 1.31, "percent_on_the_guest": 71}, "lowest_empty_orbital": {"eV": 3.97, "percent_on_the_guest": 4}}}}, "DD-RSH-CAM": {"moments_and_shares": "Hirshfeld's and Voronoi's, in our DFT code", "nearest_atoms_of_the_replaced_atom_Å": {"Sn": [2.06, 2.06, 2.07]}, "by_charge": {"+6": {"is_settled": false, "nearest_atoms_Å": {"O": [1.25, 1.27, 1.31]}, "guest_off_its_site_Å": 1.94, "largest_move_of_a_host_atom_Å": 2.49, "the_cell's_moment_μB": 0, "highest_filled_orbital": {"eV": -0.13, "percent_on_the_guest": 0}, "lowest_empty_orbital": {"eV": 4.69, "percent_on_the_guest": 1}}, "+4": {"is_settled": false, "nearest_atoms_Å": {"O": [1.27, 1.27, 1.29]}, "guest_off_its_site_Å": 3.02, "largest_move_of_a_host_atom_Å": 1.4, "the_cell's_moment_μB": 0, "highest_filled_orbital": {"eV": 0.75, "percent_on_the_guest": 1}, "lowest_empty_orbital": {"eV": 4.98, "percent_on_the_guest": 0}}, "+3": {"is_settled": false, "nearest_atoms_Å": {"O": [1.26, 1.28, 1.29]}, "guest_off_its_site_Å": 3.06, "largest_move_of_a_host_atom_Å": 1.42, "the_cell's_moment_μB": 1, "moment_on_the_guest_μB": 0.01, "highest_filled_orbital": {"eV": 3.05, "percent_on_the_guest": 1}, "lowest_empty_orbital": {"eV": 5.08, "percent_on_the_guest": 0}}, "+2": {"is_settled": false, "nearest_atoms_Å": {"O": [1.26, 1.29], "Sn": [2.09]}, "guest_off_its_site_Å": 2.99, "largest_move_of_a_host_atom_Å": 0.97, "the_cell's_moment_μB": 0, "highest_filled_orbital": {"eV": 1.05, "percent_on_the_guest": 18}, "lowest_empty_orbital": {"eV": 5.24, "percent_on_the_guest": 1}}, "-1": {"is_settled": false, "nearest_atoms_Å": {"Sn": [2.08, 2.1, 2.1]}, "guest_off_its_site_Å": 0.04, "largest_move_of_a_host_atom_Å": 0.11, "the_cell's_moment_μB": 1, "moment_on_the_guest_μB": 0.72, "highest_filled_orbital": {"eV": 1.77, "percent_on_the_guest": 74}, "lowest_empty_orbital": {"eV": 5.33, "percent_on_the_guest": 3}}}}}, "structure": {"host": {"relaxed_in": "r²SCAN", "relaxed_by": "our DFT code", "cell": {"a": 4.759, "c": 3.201}, "sites": [["Sn", "2a", 0, 0, 0], ["O", "4f", 0.3059, 0.3059, 0]], "starting_structure": "a measured one from the Crystallography Open Database"}, "defect_in_r²SCAN": {"supercell_vectors_Å": [[9.519, 0.0, 0.0], [0.0, 9.519, 0.0], [0.0, 0.0, 9.603]], "the_16_nearest_atoms_from_the_guest_by_charge_Å": {"+6, not settled": [["O", 0.3, -1.15, 0.45], ["O", 0.7, 0.57, -0.93], ["O", -0.99, 0.77, 0.47], ["O", -2.01, -1.19, -1.11], ["Sn", -0.52, 2.36, -1.26], ["Sn", -3.0, -0.33, 0.46], ["O", 0.35, 3.0, 0.47], ["Sn", 3.01, -0.51, 0.43], ["Sn", -0.65, -2.74, -1.27], ["O", -2.11, -1.26, 2.02], ["O", 0.3, -1.65, -2.71], ["Sn", -0.59, 2.36, 2.12], ["O", 2.67, -1.38, -1.25], ["O", -1.41, 1.2, -2.69], ["Sn", 1.84, -0.32, -2.76], ["Sn", -0.61, -2.65, 2.11]], "+4, not settled": [["O", 0.6, -0.14, -1.14], ["O", 0.6, -0.15, 1.14], ["O", -1.3, 0.15, 0.03], ["O", 1.53, 2.12, 0.05], ["Sn", -0.38, -2.69, 0.51], ["O", -0.97, -2.35, -1.44], ["Sn", 2.39, 1.11, -1.54], ["Sn", 2.36, 1.09, 1.64], ["O", -0.98, 2.5, -1.51], ["O", -0.96, 2.5, 1.63], ["Sn", -2.49, 1.12, -1.62], ["O", 1.55, -2.78, 0.09], ["Sn", -2.47, 1.11, 1.71], ["O", 3.21, 0.11, 0.05], ["Sn", -0.14, -1.41, -3.06], ["Sn", -0.02, 3.42, 0.05]], "+3, not settled": [["O", 0.6, -0.12, 1.13], ["O", 0.59, -0.15, -1.14], ["O", -1.3, 0.15, 0.04], ["O", 1.55, 2.11, 0.09], ["Sn", -0.38, -2.69, 0.54], ["O", -0.97, -2.38, -1.42], ["Sn", 2.39, 1.1, -1.5], ["O", -0.96, 2.47, -1.47], ["Sn", 2.36, 1.08, 1.68], ["Sn", -2.48, 1.1, -1.57], ["O", -0.96, 2.48, 1.68], ["O", 1.55, -2.79, 0.16], ["O", 3.22, 0.09, 0.1], ["Sn", -2.47, 1.1, 1.77], ["Sn", -0.13, -1.42, -3.01], ["Sn", -0.02, 3.41, 0.09]], "-1, not settled": [["Sn", -1.45, -1.46, 0.0], ["Sn", 0.95, 0.94, 1.6], ["Sn", 0.95, 0.94, -1.59], ["O", 1.94, 1.92, 0.0], ["O", -0.49, 2.46, 1.62], ["O", 2.46, -0.5, -1.62], ["O", -0.48, 2.47, -1.62], ["O", 2.47, -0.5, 1.62], ["O", -0.56, -2.45, -1.64], ["O", -2.44, -0.58, 1.64], ["O", -0.57, -2.45, 1.64], ["O", -2.45, -0.58, -1.64], ["O", 0.02, 0.01, -3.24], ["O", 0.02, 0.01, 3.24], ["O", -2.85, 1.84, 0.0], ["O", 1.85, -2.87, 0.0]]}}}, "notes": {"on all the methods": ["Charges from +6 to −2 were calculated, in a supercell of 72 atoms whose images lie 9.5 Å apart. There, at one mean-value k-point, away from Γ, VASP relaxed 133 defect structures with PBEsol, and then, with r²SCAN, the best at each charge that the defect held. A relaxation stops, often at its first step in the second functional, once it is predicted to gain under 4 meV more in the first or 8 meV in the second (16 after its first step), and that gain is counted. One that runs out of steps may have up to 50 meV left. The size correction (after Kumagai and Oba) uses a static permittivity of 9.6 to 12.0 by axis. Of the structures in PBEsol, 68 began from random distortions, at charges of +6, +5, +4, +2, +1, 0 and −1, and eight of these came to no usable end. Where PBEsol left other forms near the best there, the lowest few were relaxed in r²SCAN too. Last, ten in PBEsol began from the best structure of a nearby charge. That stage, with its finds carried to nearby charges, lowered the first supercell's own state by 1.23 eV at +4, 2.08 eV at +3 and 0.74 eV at +2. After all that, one more structure was supplied, since other runs of ours suggested a lower state or a further stable charge. At +2 there was one from a separate search of ours for the same defect, in r²SCAN and HSE06, whose moves of the atoms were copied from a wider supercell. That one was relaxed in r²SCAN in the first supercell and, if it was sound there, in the larger one, which decides. That lowered r²SCAN's own state by 0.59 eV at +2. No such find was supplied at other charges, whose changes in the larger supercell stay as they were.", "Only the nearest neighbours are listed, so longer bonds may be left out.", "Every value leaves out spin–orbit coupling, which in r²SCAN hardly changes the host's gap.", "The host was relaxed with its symmetry kept. On a coarser k-mesh that both codes took, VASP's gap with the supercell's PAW files differs from our DFT code's in HSE06 by −0.016 eV (−0.5%), and in DD-RSH-CAM by −0.038 eV (−0.9%).", "DD-RSH-CAM's share of exact exchange comes from the electronic permittivity in r²SCAN, and wasn't made self-consistent. Fitted to the screening in the random-phase approximation on r²SCAN's bands, its inverse range is 1.46 Å⁻¹.", "The search can still miss a lower structure. In 91 settled defects of a random sample, twelve further random starting structures at each charge that they held lowered the least energy at some Fermi level by over 0.1 eV in 11, in r²SCAN's first supercell. The median of those falls was 0.4 eV (17% of the gap), and the largest 1.9 eV. Counting unstable charges too, 27 of 424 states fell by over 0.1 eV. This record's values include no such further random structures.", "To scale any error here, 0.1 eV is 3.5% of this crystal's gap in HSE06. The tests and other runs of ours that the methods' notes cite mostly used earlier builds of the programs."], "on r²SCAN": ["Aligned by the mean electrostatic potential, HSE06's valence-band top lies 0.92 eV below r²SCAN's, and its conduction-band bottom 0.13 eV above r²SCAN's, whose gap is 1.80 eV with the supercell's settings. Unless it is said below, a deep level stays put while those edges move, so its depth changes by that edge's shift.", "With r²SCAN, VASP also relaxed the states that are stable or nearly so in a larger supercell, of 144 atoms whose images lie 13.5 Å apart, and corrected them likewise. That changed their energies by −0.15 eV at +6, −0.33 eV at +5, +0.38 eV at +4, +0.21 eV at +3 with the electron trapped, +0.01 eV at +2, −0.06 eV at +1, −0.01 eV at 0 and +0.01 eV at −1. The results include those changes, while the structures and the relaxation that follows a capture are the first cell's. Any other charge takes the change of the nearest one that was repeated without a trapped carrier. Counting from the valence-band top, the first cell alone gave (+6/+4) at 0.73 eV; (+4/+3) at 1.78 eV; (+3/−1) unsettled at 2.44 eV. Not all of that is settled. A still larger cell might move (+6/+4), (+4/+3) and the formation energy by up to as much again, either way.", "The level (+6/+4) takes more than one electron at once (negative U), and there the charge +5 lies 0.42 eV higher. The charges' crossing (+4/−1) lies 2.23 eV above the valence-band top.", "At a charge of −1, with one unpaired electron and 77% of the atoms' spin on one C, it has 3 Sn at 2.07 Å, where O had 3 Sn at 2.06 Å. At a charge of +4, it has 3 O at 1.30 Å, where O had 3 Sn at 2.06 Å (of which 3 Sn are now 2.76 to 5.02 Å away), and lies 3.0 Å off the site, and one Sn atom has moved 1.5 Å off its site. At a charge of +6, it has 3 O at 1.27 to 1.34 Å, where O had 3 Sn at 2.06 Å (of which 3 Sn are now 2.73 to 3.23 Å away), and lies 2.0 Å off the site, and one O atom has moved 2.5 Å towards the defect's site. At a charge of +3 the defect has the localised electron. 34% of its orbital is on one Sn, with 10% on another Sn and 16% in all on two O nearby. The first Sn's 4 bonds to O, of 2.02 to 2.04 Å, lengthen by between 0.01 and 0.09 Å.", "At a charge of +2 it or the atoms near it can rearrange, but the best such structure that was found misses being stable by 0.01 eV where it comes nearest: it has 2 O at 1.27 to 1.31 Å and 1 Sn at 2.09 Å, where O had 3 Sn at 2.06 Å (of which 2 Sn are now 4.40 to 4.90 Å away), and lies 3.0 Å off the site, and one Sn atom has moved 1.0 Å towards the defect's site.", "At a charge of +6 the defect can capture an electron from the conduction-band bottom, which frees 1.43 eV. The atoms then move, by 2.8 amu^½ Å in mass-weighted distance, and give 0.29 eV to phonons, so the emission peaks at 1.14 eV. Of that relaxation, 0.05 eV is the correction for the cell's size, mostly for the ions' polarisation beyond it. The motion and its forces are only those within the cell. By the forces that set off that motion, the phonons' mean energy is 35 meV, and so the Huang–Rhys factor is 8.5. That makes the band 0.24 eV wide at half its height in the cold, and 0.31 eV at 300 K. The two states' parabolas cross 1.1 eV up, which is the classical barrier to capture without light. Any error in HSE06's gap passes into these energies. This capture is at the level (+6/+5), 1.42 eV above the valence-band top and 1.43 eV below the conduction-band bottom. That isn't among the levels above, since the state at a charge of +5 misses being stable by 0.42 eV where it comes nearest. In that state, with one unpaired electron, it has 3 O at 1.27 to 1.34 Å, where O had 3 Sn at 2.06 Å (of which 3 Sn are now 2.72 to 3.19 Å away), and lies 2.0 Å off the site, and one O atom has moved 2.5 Å towards the defect's site. Stiff modes rule the phonons' mean energy, so the Huang–Rhys factor is a lower bound. In our tests of an earlier version of this method in GaN, emission peaks were 0.15 to 0.9 eV too low, or 4 to 26% of its gap.", "At a charge of +6 the correction for the cell's size is 5.2 eV. It takes the charge as a point, and hasn't been tested here at so high a charge, so what rests on that state is less sure than usual.", "At a charge of +3 the electron is loosely trapped. In our tests such ones came out up to 1.1 eV deeper than in HSE06, so that charge's energy and levels aren't settled. The closed shell at a charge of 0 came out unstable beside a stable open one, from whose structure it may not have been started. So a lower form or spin of it may have been missed, and its energy and levels aren't settled. Whether a charge more negative than +3 is stable isn't known, since that turns on an energy that this method can't give.", "These numbers aren't settled, and are only for information. The charges that came out stable are +6, +4, +3 and −1. With the Fermi level at the valence-band top, the formation energy came out at −2.53 eV at a charge of +3, −0.13 eV at +2, 4.90 eV at 0, 7.00 eV at −1 and 11.32 eV at −2. A localised carrier's energy is from an orbital of the distorted cell without it, and moves with its band edge from r²SCAN to HSE06. Counted from the valence-band top, the runs put the level (+4/+3) at 1.61 eV and the level (+3/−1) at 2.38 eV.", "O₂ is taken as no richer than at 1000 K and 1 bar, and all else is at 0 K. With the Fermi level less than 1.03 eV above the valence-band top its energy is below zero, so it would form until it had pushed the Fermi level back.", "The size correction reaches 5.2 eV in the first supercell, so the energy at a charge of +6, +5 and +4 is less sure. HSE06 often makes so wide a gap too narrow, by a few tenths of an eV or, in the widest, by over 2 eV, so levels may lie further from one edge or both than is given, and one just inside the true gap may be missed. The edges' error also passes into the formation energies of charged states, and of those with a shallow or localised carrier.", "The chemical potentials rest on energies at 0 K in r²SCAN, by our DFT code, of the elements, the host and any competing phases, each relaxed within its symmetry and searched for lower magnetic states in small cells. Those phases were picked from lists of known and predicted crystals by earlier calculations and learned potentials' estimates, so one may have been missed. Unmeasured cells that seem to be only the host with a little of the guest weren't counted.", "Between the charges +6 and +4 this C's Bader charge changes by only 0.01 e, so the carriers that make that difference probably lie mostly on the host's atoms.", "At a charge of +4 and +6 it has moved so far that it is really an interstitial beside a vacancy."], "on HSE06": ["Our DFT code then relaxed the perfect cell and twelve of the defect's structures in HSE06, on the same lattice. The perfect cell's atoms hardly moved. The valence-band top and the gap of 2.86 eV are HSE06's by our DFT code for the crystal's own cell, whose atoms were relaxed likewise, but on a k-mesh and with its symmetry kept. That widened the gap by 0.01 eV.", "The study in r²SCAN has these doubts. At a charge of +3 the electron is loosely trapped. In our tests such ones came out up to 1.1 eV deeper than in HSE06, so that charge's energy and levels aren't settled. The closed shell at a charge of 0 came out unstable beside a stable open one, from whose structure it may not have been started. So a lower form or spin of it may have been missed, and its energy and levels aren't settled. Whether a charge more negative than +3 is stable isn't known, since that turns on an energy that this method can't give. The hybrid started only from what was supplied, and from that study's structures, so a level beside a charge of 0 isn't settled here either.", "At each structure's end our DFT code searched for a lower electronic state, with the net spin free. The atoms were held in that search, so it can miss a state that is lower only once they have moved. At a charge of 0 the state that counts is that search's, with opposed moments and no net spin, and lies 0.03 eV below the state with no net spin from which the search began, which is part of its gain on relaxing.", "Last, this hybrid relaxed the defect straight from each supplied structure. At +2 that gave the state that counts, whose gain on relaxing is from there.", "With r²SCAN, VASP also relaxed the states that are stable or nearly so in a larger supercell, of 144 atoms whose images lie 13.5 Å apart, and corrected them likewise. That changed their energies by −0.15 eV at +6, −0.33 eV at +5, +0.38 eV at +4, +0.21 eV at +3, +0.01 eV at +2, −0.06 eV at +1, −0.01 eV at 0 and +0.01 eV at −1. HSE06 wasn't run in that cell, and its energies at those charges are given the same changes. A still larger cell might move a level by up to as much again, either way. Any other charge takes the change of the nearest one that was repeated without a trapped carrier. Where its own electron is spread and not trapped, that state takes the change of the one without it.", "As the Fermi level rises through the gap, the defect's charge seems to go from +6 to +4, then +3, then +2, then −1. (+6/+4) lies 1.15 eV above the valence-band top and 1.71 eV below the conduction-band bottom. It takes more than one electron at once (negative U), and there the charge +5 lies 0.35 eV higher. (+4/+3) lies 2.05 eV above the valence-band top and 0.81 eV below the conduction-band bottom. (+3/+2) lies 2.20 eV above the valence-band top and 0.67 eV below the conduction-band bottom. (+2/−1) isn't settled, and came out 2.50 eV above the valence-band top and 0.36 eV below the conduction-band bottom. It takes more than one electron at once (negative U), and there the charge +1 lies 0.26 eV higher by a hydrogen-like estimate and 0 lies 0.39 eV higher.", "Counting from the valence-band top, the study from r²SCAN's energies, in HSE06's gap of 2.85 eV on r²SCAN's structure, has (+6/+4) at 1.00 eV; (+4/+3) at 1.61 eV; (+3/−1) unsettled at 2.38 eV. That study's energy at a charge of +3 isn't plain r²SCAN's, whose self-interaction tends to spread a carrier. The trapped electron's energy is taken from its orbital, as calculated in the same structure without that carrier. Not all of that study's levels are settled.", "At a charge of −1, with one unpaired electron and 70% of the atoms' spin on one C, it has 3 Sn at 2.07 Å, where O had 3 Sn at 2.06 Å. At a charge of +2, it has 2 O at 1.26 to 1.30 Å and 1 Sn at 2.09 Å, where O had 3 Sn at 2.06 Å (of which 2 Sn are now 4.41 to 4.90 Å away), and lies 3.0 Å off the site, and one Sn atom has moved 1.0 Å towards the defect's site. At a charge of +3, with one unpaired electron and 38% of the atoms' spin on one Sn, it has 3 O at 1.27 to 1.30 Å, where O had 3 Sn at 2.06 Å (of which 3 Sn are now 2.77 to 5.02 Å away), and lies 3.0 Å off the site, and one Sn atom has moved 1.4 Å off its site. At a charge of +4, it has 3 O at 1.29 Å, where O had 3 Sn at 2.06 Å (of which 3 Sn are now 2.75 to 5.03 Å away), and lies 3.0 Å off the site, and one Sn atom has moved 1.4 Å off its site. At a charge of +6, it has 3 O at 1.26 to 1.33 Å, where O had 3 Sn at 2.06 Å (of which 3 Sn are now 2.71 to 3.23 Å away), and lies 2.0 Å off the site, and one O atom has moved 2.5 Å towards the defect's site.", "The defect's own relaxation in HSE06 gained 0.07 eV at +6, 0.08 eV at +5, 0.08 eV at +4, 0.10 eV at +3, 0.63 eV at +2, 0.02 eV at +1, 0.04 eV at 0, 0.01 eV at −1 and 0.02 eV at −2. With self-interaction taken out, the study in r²SCAN traps an electron 1.24 eV from the conduction-band bottom, at a charge of +3. Methods can differ by half an eV or more on such a carrier, even on one structure.", "The following capture's numbers are only for information, and aren't settled, since one of its two states isn't counted as stable. At a charge of +5 the defect can capture a hole from the valence-band top, which frees 1.50 eV. The atoms then move, by 3.3 amu^½ Å in mass-weighted distance, and give 0.99 eV to phonons, so the emission peaks at 0.50 eV. Of that relaxation, 0.41 eV is the correction for the cell's size, mostly for the ions' polarisation beyond it. The motion and its forces are only those within the cell. By the forces that set off that motion, the phonons' mean energy is 50 meV, and so the Huang–Rhys factor is 20. That makes the band 0.53 eV wide at half its height in the cold, and 0.61 eV at 300 K. The two states' parabolas cross 0.06 eV up, which is the classical barrier to capture without light. Any error in HSE06's gap passes into these energies. This capture is at the level (+6/+5), 1.50 eV above the valence-band top and 1.37 eV below the conduction-band bottom. That isn't among the levels above, since the state at a charge of +5 misses being stable by 0.35 eV where it comes nearest. In that state, with one unpaired electron and 40% of the atoms' spin on two Sn, it has 3 O at 1.26 to 1.32 Å, where O had 3 Sn at 2.06 Å (of which 3 Sn are now 2.69 to 3.21 Å away), and lies 2.0 Å off the site, and one O atom has moved 2.6 Å towards the defect's site.", "At a charge of +6 the correction for the cell's size is 4.8 eV. It takes the charge as a point, and hasn't been tested here at so high a charge, so what rests on that state is less sure than usual.", "The charge +3 is stable by only 0.08 eV, which is within this method's error, so it may not be stable at all. HSE06 often makes so wide a gap too narrow, by a few tenths of an eV or, in the widest, by over 2 eV, so levels may lie further from one edge or both than is given, and one just inside the true gap may be missed.", "At a charge of +2, +3, +4 and +6 it has moved so far that it is really an interstitial beside a vacancy."], "on DD-RSH-CAM": ["Our DFT code then relaxed the perfect cell and twelve of the defect's structures in DD-RSH-CAM, on the same lattice. The perfect cell's atoms moved by up to 0.01 Å, which gained 0.02 eV, and the defect's structures were given the same moves beforehand. The valence-band top and the gap of 4.14 eV are DD-RSH-CAM's by our DFT code for the crystal's own cell, whose atoms were relaxed likewise, but on a k-mesh and with its symmetry kept. That widened the gap by 0.02 eV. DD-RSH-CAM's share of exact exchange falls from 100% at short range to 24% at long range, which is the inverse of the crystal's electronic permittivity, and is half way between at 0.3 Å.", "The study in r²SCAN has these doubts. At a charge of +3 the electron is loosely trapped. In our tests such ones came out up to 1.1 eV deeper than in HSE06, so that charge's energy and levels aren't settled. The closed shell at a charge of 0 came out unstable beside a stable open one, from whose structure it may not have been started. So a lower form or spin of it may have been missed, and its energy and levels aren't settled. Whether a charge more negative than +3 is stable isn't known, since that turns on an energy that this method can't give. The hybrid started only from what was supplied, and from that study's structures, so a level beside a charge of 0 isn't settled here either.", "At each structure's end our DFT code searched for a lower electronic state, with the net spin free. The atoms were held in that search, so it can miss a state that is lower only once they have moved. At a charge of 0 the state that counts is that search's, with opposed moments and no net spin, and lies 0.03 eV below the state with no net spin from which the search began, which is part of its gain on relaxing.", "Last, this hybrid relaxed the defect straight from each supplied structure. At +2 that gave the state that counts, whose gain on relaxing is from there.", "With r²SCAN, VASP also relaxed the states that are stable or nearly so in a larger supercell, of 144 atoms whose images lie 13.5 Å apart, and corrected them likewise. That changed their energies by −0.15 eV at +6, −0.33 eV at +5, +0.38 eV at +4, +0.21 eV at +3, +0.01 eV at +2, −0.06 eV at +1, −0.01 eV at 0 and +0.01 eV at −1. DD-RSH-CAM wasn't run in that cell, and its energies at those charges are given the same changes. A still larger cell might move a level by up to as much again, either way. Any other charge takes the change of the nearest one that was repeated without a trapped carrier. Where its own electron is spread and not trapped, that state takes the change of the one without it.", "As the Fermi level rises through the gap, the defect's charge seems to go from +6 to +4, then +3, then +2, then −1. (+6/+4) lies 2.31 eV above the valence-band top and 1.83 eV below the conduction-band bottom. It takes more than one electron at once (negative U), and there the charge +5 lies 0.21 eV higher. (+4/+3) lies 3.00 eV above the valence-band top and 1.14 eV below the conduction-band bottom. (+3/+2) lies 3.31 eV above the valence-band top and 0.83 eV below the conduction-band bottom. (+2/−1) isn't settled, and came out 3.52 eV above the valence-band top and 0.63 eV below the conduction-band bottom. It takes more than one electron at once (negative U), and there the charge +1 lies 0.53 eV higher by a hydrogen-like estimate and 0 lies 0.37 eV higher.", "Counting from the valence-band top, the study from r²SCAN's energies, in HSE06's gap of 2.9 eV, has (+6/+4) at 1.00 eV; (+4/+3) at 1.61 eV; (+3/−1) unsettled at 2.38 eV. That puts (+6/+4) 1.85 eV and (+4/+3) 1.24 eV below HSE06's conduction-band bottom. That study's energy at a charge of +3 isn't plain r²SCAN's, whose self-interaction tends to spread a carrier. The trapped electron's energy is taken from its orbital, as calculated in the same structure without that carrier. Not all of that study's levels are settled.", "At a charge of −1, with one unpaired electron and 71% of the atoms' spin on one C, it has 3 Sn at 2.09 Å, where O had 3 Sn at 2.06 Å. At a charge of +2, it has 2 O at 1.26 to 1.29 Å and 1 Sn at 2.09 Å, where O had 3 Sn at 2.06 Å (of which 2 Sn are now 4.43 to 4.92 Å away), and lies 3.0 Å off the site, and one Sn atom has moved 1.0 Å towards the defect's site. At a charge of +3, with one unpaired electron and 40% of the atoms' spin on one Sn, it has 3 O at 1.26 to 1.29 Å, where O had 3 Sn at 2.06 Å (of which 3 Sn are now 2.79 to 5.05 Å away), and lies 3.1 Å off the site, and one Sn atom has moved 1.4 Å off its site. At a charge of +4, it has 3 O at 1.28 Å, where O had 3 Sn at 2.06 Å (of which 3 Sn are now 2.76 to 5.07 Å away), and lies 3.0 Å off the site, and one Sn atom has moved 1.4 Å off its site. At a charge of +6, it has 3 O at 1.25 to 1.31 Å, where O had 3 Sn at 2.06 Å (of which 3 Sn are now 2.70 to 3.27 Å away), and lies 1.9 Å off the site, and one O atom has moved 2.5 Å towards the defect's site.", "The defect's own relaxation in DD-RSH-CAM gained 0.23 eV at +6, 0.24 eV at +5, 0.26 eV at +4, 0.25 eV at +3, 0.64 eV at +2, 0.07 eV at +1, 0.07 eV at 0, 0.02 eV at −1 and 0.03 eV at −2. With self-interaction taken out, the study in r²SCAN traps an electron 1.24 eV from the conduction-band bottom, at a charge of +3. Methods can differ by half an eV or more on such a carrier, even on one structure.", "The following capture's numbers are only for information, and aren't settled, since one of its two states isn't counted as stable. At a charge of +4 the defect can capture a hole from the valence-band top, which frees 2.11 eV. The atoms then rearrange, by 14.1 amu^½ Å in mass-weighted distance, and give 1.74 eV to phonons, so the emission peaks at 0.36 eV. Of that relaxation, 0.47 eV is the correction for the cell's size, mostly for the ions' polarisation beyond it. The motion and its forces are only those within the cell. An atom moves by 1.5 Å or more, even to the nearest copy of the final structure. Any error in DD-RSH-CAM's gap passes into these energies. So this capture's relaxation probably includes a step from one well to another, which one pair of parabolas doesn't describe, and no phonon energy, Huang–Rhys factor, barrier or width is given. This capture is at the level (+5/+4), 2.11 eV above the valence-band top and 2.03 eV below the conduction-band bottom. That isn't among the levels above, since the state at a charge of +5 misses being stable by 0.21 eV where it comes nearest. In that state, with one unpaired electron and 40% of the atoms' spin on two Sn, it has 3 O at 1.25 to 1.30 Å, where O had 3 Sn at 2.06 Å (of which 3 Sn are now 2.67 to 3.25 Å away), and lies 2.0 Å off the site, and one O atom has moved 2.6 Å towards the defect's site.", "At a charge of +6 the correction for the cell's size is 4.7 eV. It takes the charge as a point, and hasn't been tested here at so high a charge, so what rests on that state is less sure than usual.", "In our tests on oxides of Zn, Cd or main-group metals, DD-RSH-CAM's gap was usually wider than the measured one, in nine of them by 0.7 eV on average. So this gap may be too wide, and levels may lie nearer one edge or both than is given.", "At a charge of +2, +3 and +4 it has moved so far that it is really an interstitial beside a vacancy."]}, "run_times": ["HSE06 single point, with a search for lower states, in our DFT code, 2 runs (72 atoms): 282 to 336 s each on 8 vCPUs (AMD EPYC, Intel Xeon).", "HSE06 relaxation, with a search for lower states, in our DFT code (72 atoms): 14 s on one H200.", "HSE06 band edges of the host in our DFT code (6 atoms): 7 s on 16 vCPUs (AMD EPYC).", "HSE06 relaxation of the host's own cell in our DFT code (6 atoms): 16 s on 8 vCPUs (AMD EPYC).", "HSE06 band edges of the host in our DFT code (6 atoms): 15 s on 8 vCPUs (AMD EPYC).", "HSE06 relaxation, with a search for lower states, in our DFT code, 12 runs (72 atoms): 329 to 2,547 s each on 8 vCPUs (AMD EPYC, Intel Xeon).", "DD-RSH-CAM single point, with a search for lower states, in our DFT code, 2 runs (72 atoms): 334 to 426 s each on 8 vCPUs (AMD EPYC).", "DD-RSH-CAM relaxation, with a search for lower states, in our DFT code (72 atoms): 16 s on one H100.", "DD-RSH-CAM band edges of the host in our DFT code (6 atoms): 11 s on 16 vCPUs (AMD EPYC).", "DD-RSH-CAM relaxation of the host's own cell in our DFT code (6 atoms): 16 s on 8 vCPUs (AMD EPYC).", "DD-RSH-CAM band edges of the host in our DFT code (6 atoms): 15 s on 8 vCPUs (AMD EPYC).", "DD-RSH-CAM relaxation, with a search for lower states, in our DFT code, 13 runs (72 atoms): 591 to 4,014 s each on 8 vCPUs (AMD EPYC, Intel Xeon).", "HSE06 single point of a reference in our DFT code, 2 runs (2 to 4 atoms): 10 to 24 s each on 8 vCPUs (AMD EPYC).", "r²SCAN single point, with a search for lower states, in our DFT code, 5 runs (72 atoms): 32 to 181 s each on 8 vCPUs (AMD EPYC, Intel Xeon).", "r²SCAN single point of a reference in our DFT code, 2 runs (2 to 4 atoms): 4 to 9 s each on 8 vCPUs (AMD EPYC)."]}